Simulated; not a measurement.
{"formula": "Cs2SnSe3", "space_group": "C2/m", "property": "phonon spectrum", "method": {"name": "harmonic phonons by finite displacements in r²SCAN+rVV10", "program": "The DFT code for the forces and phonopy 4.13 for the interpolation, with our own scripts for the force constants and sums", "known_error": "In our tests of r²SCAN on insulators without moments, the highest optical frequency at Γ, without any longitudinal shift, was typically 1.3% from the measured one (91 crystals) and the entropy at 298 K 1.2% (62), with nine in ten within about 6 and 4%, but one soft polar mode was 30% too low."}, "notes": ["The force constants are from frozen waves at 6 distinct wavevectors, on a superlattice that is at least 14 Å across.", "The LO–TO splitting is from Born charges and ε∞ found by perturbation theory with r²SCAN.", "The optical frequencies at Γ are without the shift of the longitudinal modes.", "The sums over the modes are given whether or not the crystal survives to each temperature, and leave out anharmonicity and thermal expansion.", "An instability between the calculated wavevectors could be missed, as could a weak one to a uniform strain.", "The Debye temperature is that of a Debye spectrum with the same mean frequency, and can lie far from the usual one, which rests on the sound waves.", "The dispersion's lines are in the reciprocal axes of the conventional cell, and run from Γ up to the wave that doubles the primitive cell. A point with * is interpolated, which is least sure for the lowest branches, and can make a real mode imaginary. At ζ = 0 the longitudinal modes have their shift for that direction.", "Wavevectors q are in the reciprocal axes of the conventional cell.", "The values leave out spin–orbit coupling.", "The remaining notes are on the crystal's structure and ground state.", "The gap in r²SCAN+rVV10 is typically 20 to 30% too narrow, by our tests."], "values": {"has_imaginary_modes": false, "highest_frequency_cm-1": 283, "optical_frequencies_at_gamma_cm-1": [15, 34, 34, 34, 36, 41, 53, 53, 55, 56, 58, 59, 63, 70, 72, 76, 78, 81, 86, 91, 94, 97, 103, 107, 119, 169, 186, 199, 218, 228, 252, 268, 269], "highest_longitudinal_frequency_at_gamma_cm-1": 283, "frequencies_at_zone_boundary_cm-1": {"q = (0, 0, 1/2)": [11, 17, 18, 21, 31, 31, 32, 43, 45, 51, 53, 55, 58, 59, 60, 62, 62, 69, 76, 77, 81, 87, 93, 93, 99, 108, 109, 120, 168, 192, 200, 218, 242, 252, 269, 271], "q = (1, 0, 1/2)": [13, 19, 21, 30, 31, 33, 36, 39, 43, 47, 51, 52, 57, 57, 62, 64, 69, 72, 74, 75, 81, 86, 91, 94, 97, 104, 111, 120, 168, 186, 199, 217, 228, 254, 270, 279], "q = (1, 0, 0)": [15, 22, 24, 25, 28, 31, 33, 37, 40, 46, 47, 54, 61, 62, 63, 63, 68, 70, 76, 78, 81, 87, 92, 93, 96, 106, 108, 120, 168, 190, 200, 217, 231, 255, 271, 275], "q = (1/2, 1/2, 1/2)": [17, 28, 32, 35, 39, 45, 46, 47, 48, 49, 53, 53, 55, 56, 58, 63, 68, 70, 71, 79, 80, 89, 92, 96, 98, 105, 108, 116, 171, 186, 197, 227, 229, 248, 269, 272], "q = (1/2, 1/2, 0)": [24, 27, 27, 32, 35, 41, 47, 48, 49, 51, 52, 52, 56, 61, 61, 63, 64, 72, 74, 75, 80, 90, 92, 95, 97, 106, 108, 116, 171, 186, 197, 225, 232, 248, 269, 270]}, "dispersion_cm-1": {"(ζ, 0, 0)": {"ζ = 0": [0, 0, 0, 15, 34, 34, 34, 39, 41, 53, 53, 55, 56, 58, 59, 63, 71, 72, 76, 81, 82, 86, 91, 94, 97, 107, 112, 119, 169, 190, 199, 218, 238, 252, 268, 275], "ζ = 1/2*": [9, 17, 21, 23, 30, 31, 34, 34, 41, 51, 52, 55, 58, 60, 61, 63, 66, 73, 76, 76, 81, 86, 91, 93, 98, 107, 111, 118, 169, 191, 199, 218, 234, 254, 269, 275], "ζ = 1": [15, 22, 24, 25, 28, 31, 33, 37, 40, 46, 47, 54, 61, 62, 63, 63, 68, 70, 76, 78, 81, 87, 92, 93, 96, 106, 108, 120, 168, 190, 200, 217, 231, 255, 271, 275]}, "(0, ζ, 0)": {"ζ = 0": [0, 0, 0, 15, 34, 34, 34, 36, 41, 53, 53, 55, 56, 59, 63, 65, 70, 72, 77, 77, 81, 91, 94, 97, 97, 103, 107, 119, 169, 186, 199, 226, 228, 252, 268, 269], "ζ = 1/2*": [16, 23, 30, 35, 37, 40, 47, 48, 49, 50, 53, 54, 55, 57, 60, 65, 70, 71, 73, 78, 80, 90, 94, 94, 97, 105, 107, 116, 171, 187, 197, 227, 228, 249, 269, 269], "ζ = 1": [15, 22, 24, 25, 28, 31, 33, 37, 40, 46, 47, 54, 61, 62, 63, 63, 68, 70, 76, 78, 81, 87, 92, 93, 96, 106, 108, 120, 168, 190, 200, 217, 231, 255, 271, 275]}, "(0, 0, ζ)": {"ζ = 0": [0, 0, 0, 15, 34, 34, 34, 36, 41, 53, 54, 55, 56, 58, 59, 63, 72, 73, 76, 78, 81, 86, 91, 94, 97, 106, 115, 119, 169, 192, 199, 218, 243, 252, 268, 272], "ζ = 1/4*": [6, 12, 17, 27, 29, 32, 33, 34, 43, 50, 54, 55, 58, 59, 60, 62, 66, 73, 76, 76, 81, 86, 93, 94, 98, 107, 112, 120, 169, 192, 199, 218, 242, 252, 268, 272], "ζ = 1/2": [11, 17, 18, 21, 31, 31, 32, 43, 45, 51, 53, 55, 58, 59, 60, 62, 62, 69, 76, 77, 81, 87, 93, 93, 99, 108, 109, 120, 168, 192, 200, 218, 242, 252, 269, 271]}}, "density_of_states": {"bin_width_cm-1": 20, "percent_of_modes": [3, 16, 20, 17, 13, 8, 0, 0, 3, 6, 1, 5, 3, 6, 0]}, "mean_frequency_cm-1": 99, "mean_frequency_by_element_cm-1": {"Cs": 52, "Sn": 146, "Se": 115}, "debye_temperature_of_the_mean_frequency_K": 190, "widest_gap_cm-1": 47, "branch_groups": [{"branches": 28, "range_cm-1": [0, 121], "kinetic_energy_percent": {"Se": 46, "Cs": 43, "Sn": 12}}, {"branches": 1, "range_cm-1": [168, 171], "kinetic_energy_percent": {"Se": 67, "Sn": 33}}, {"branches": 2, "range_cm-1": [185, 200], "kinetic_energy_percent": {"Se": 90}}, {"branches": 3, "range_cm-1": [217, 255], "kinetic_energy_percent": {"Se": 59, "Sn": 41}}, {"branches": 2, "range_cm-1": [268, 283], "kinetic_energy_percent": {"Se": 50, "Sn": 49}}], "zero_point_energy_meV_per_atom": 18.4, "vibrational_free_energy_meV_per_atom": {"50 K": 16, "100 K": 6, "200 K": -29, "298 K": -76, "600 K": -263, "1000 K": -571}, "vibrational_entropy_J_per_K_mol_atoms": {"50 K": 12.9, "100 K": 25.3, "200 K": 40.7, "298 K": 50.2, "600 K": 67.4, "1000 K": 80.1}, "isochoric_heat_capacity_J_per_K_mol_atoms": {"50 K": 15.1, "100 K": 20.4, "200 K": 23.5, "298 K": 24.2, "600 K": 24.8, "1000 K": 24.9}, "isochoric_specific_heat_at_298_K_J_per_g_K": 0.234, "mean_on_site_force_constant_N_per_m": {"Cs": 24, "Sn": 205, "Se": 87}, "rms_displacement_along_one_axis_at_298_K_Å": {"Cs": 0.195, "Sn": 0.151, "Se": 0.189}, "rms_displacement_along_one_axis_at_0_K_Å": {"Cs": 0.054, "Sn": 0.043, "Se": 0.056}, "rms_displacement_by_axis_at_298_K_Å": {"Cs": {"a": 0.208, "b": 0.202, "c": 0.187}, "Sn": {"a": 0.163, "b": 0.156, "c": 0.144}, "Se": {"a": 0.207, "b": 0.194, "c": 0.179}}}, "structure": {"cell": {"a": 14.515, "b": 7.469, "c": 10.479, "beta": 123.91}, "sites": [["Cs", "4i", 0.0863, 0, 0.3662], ["Cs", "4i", 0.3054, 0, 0.1792], ["Sn", "4i", 0.3794, 0, 0.8106], ["Se", "4g", 0, 0.2424, 0], ["Se", "4i", 0.1948, 0, 0.7707], ["Se", "4i", 0.3901, 0, 0.5834]], "relaxed_in": "r²SCAN+rVV10", "starting_structure": "a measured one from the Crystallography Open Database"}, "ground_state": {"method": "r²SCAN+rVV10", "program": "dft", "energy_above_hull_meV_per_atom": 0, "magnetic_order": "none"}, "notes_on_the_results": {"notes": ["The zone's boundary is listed only where a wave doubles the cell. The softest mode there has 54% of its kinetic energy on Se and 39% on Cs, and moves the atoms mostly along b. Se moves furthest."]}, "run_times": {"this_property": ["r²SCAN+rVV10 single point, 97 runs: from 12 s (12 atoms, 96 k-points) to 74 s (24 atoms, 48 k-points) on 16 vCPUs, summing to 65 min.", "r²SCAN DFPT permittivity and Born charges with their ground state (12 atoms, 36 k-points, further k-points of its own for the field's response): 4.4 min on 4 vCPUs (Intel Xeon 6975P-C).", "phonopy, phonon spectrum and thermal properties from given force constants (12 atoms): 4 s on 4 vCPUs (AMD EPYC).", "phonopy, phonon density of states from given force constants (12 atoms): 3 s on 4 vCPUs (AMD EPYC).", "phonopy, phonon dispersion from given force constants (12 atoms): 1 s on 4 vCPUs (AMD EPYC).", "Together these used 18 vCPU-hours."]}}